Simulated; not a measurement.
{"formula": "C10H13BiI2O2", "space_group": "C2/c", "property": "relaxed structure and formation energy", "method": {"name": "r²SCAN+rVV10", "program": "our DFT code", "known_error": "On molecular and organic crystals with hydrogen in our tests, none with a Hubbard U, it put 14 formation energies 0.1 eV per atom below their measured enthalpies, and made volumes 5% too small, on average. Its competing phases and elements may have used any of our builds. Put on one zero, their energies agreed within 0.13 meV per atom in nine of ten, but about one magnetic run in fifty ended in another state."}, "notes": ["The values with spin–orbit coupling rest on a further run, with no atom moved. All the others leave it out. In our tests on six compounds, our DFT code and VASP differed by 0.01 eV per atom on average in the coupling's effect on the formation energy.", "The hull is built from a list of measured and predicted phases of these elements, in the same method. Most of those were relaxed by a learned potential and then loosely by DFT, which in a few left the potential's cell as it was.", "Without spin–orbit coupling, which lowers free atoms of Tl, Pb, Bi and Po, the cohesive energy is too high.", "The formation energy leaves out zero-point energy, which matters with so much hydrogen.", "The cohesive energy is relative to free atoms, and not to free molecules.", "An organic compound can lie far above the hull and still keep, since its bonds change only over high barriers.", "The groups are judged by their atoms' distances, and leave out bonds to metals.", "A label such as H1 counts that element's sites, in the structure's order.", "Our list of phases has no other structure of this formula, so none was compared.", "In a crystal of molecules, the gap in r²SCAN+rVV10 was typically 35 to 45% narrower than by G₀W₀ in our tests.", "With spin–orbit coupling a gap in r²SCAN+rVV10 is usually too narrow, so it needn't be nearer the real one than the gap without."], "structure": {"cell": {"a": 15.158, "b": 11.847, "c": 8.618, "beta": 116.4}, "sites": [["H", "4e", 0, 0.1485, 0.25], ["H", "8f", 0.122, 0.0456, 0.5032], ["H", "8f", 0.1105, 0.1911, 0.1449], ["H", "8f", 0.1751, 0.3779, 0.2244], ["H", "8f", 0.2113, 0.1436, 0.1103], ["H", "8f", 0.225, 0.4428, 0.0938], ["H", "8f", 0.2184, 0.1816, 0.7839], ["C", "4e", 0, 0.0569, 0.25], ["C", "4e", 0, 0.8231, 0.25], ["C", "8f", 0.069, 0.0012, 0.8924], ["C", "8f", 0.0686, 0.1188, 0.8932], ["C", "8f", 0.1386, 0.1834, 0.0479], ["C", "8f", 0.2123, 0.363, 0.1427], ["Bi", "4e", 0, 0.6347, 0.25], ["O", "8f", 0.1508, 0.2956, 0.9953], ["I", "8f", 0.0976, 0.3523, 0.5066]], "relaxed_in": "r²SCAN+rVV10", "before_relaxation": {"source": "a measured one from the Crystallography Open Database", "space_group": "C2/c", "cell": {"a": 15.608, "b": 11.945, "c": 8.585, "beta": 117.12}, "sites": [["H", "4e", 0, 0.1326, 0.25], ["H", "8f", 0.115, 0.0353, 0.4877], ["H", "8f", 0.1147, 0.1872, 0.1383], ["H", "8f", 0.1799, 0.371, 0.2262], ["H", "8f", 0.2004, 0.1473, 0.1035], ["H", "8f", 0.2186, 0.4359, 0.1124], ["H", "8f", 0.2292, 0.173, 0.7874], ["C", "4e", 0, 0.0547, 0.25], ["C", "4e", 0, 0.8227, 0.25], ["C", "8f", 0.0689, 0.0037, 0.8927], ["C", "8f", 0.0687, 0.1199, 0.8936], ["C", "8f", 0.1382, 0.1843, 0.0516], ["C", "8f", 0.2096, 0.3632, 0.1504], ["Bi", "4e", 0, 0.637, 0.25], ["O", "8f", 0.1482, 0.2964, 0.9993], ["I", "8f", 0.0944, 0.3515, 0.5101]]}}, "values": {"formation_energy_eV_per_atom": -0.188, "energy_above_hull_meV_per_atom": 194, "cohesive_energy_eV_per_atom": 4.42, "band_gap_eV": 3.03, "gap_is_direct": false, "least_direct_gap_eV": 3.06, "density_g_per_cm3": 3.01, "volume_Å3_per_atom": 12.38, "magnetic_order": "none", "formation_energy_with_spin_orbit_eV_per_atom": -0.178, "band_gap_with_spin_orbit_eV": 2.53, "least_direct_gap_with_spin_orbit_eV": 2.54, "covalent_groups_of_non_metals_per_formula_unit": {"C10H13O2": 1}, "dimensions_of_bonding": 0, "is_polar": false, "nearest_neighbours_Å": {"H–C": 1.08, "C–C": 1.39, "C–O": 1.44, "C–Bi": 2.23, "H–I": 2.98}, "neighbours": {"H1, H2, H3, H4, H5, H6 and H7": "1 C at 1.08 to 1.10 Å", "C1 and C3": "1 H at 1.08 to 1.09 Å and 2 C at 1.39 Å (C–C–C 120 to 121°)", "C2": "2 C at 1.39 Å (121° apart) and 1 Bi at 2.23 Å", "C4": "3 C (2 at 1.39 and 1 at 1.49 Å)", "C5": "2 H at 1.09 and 1.10 Å (108° apart), 1 O at 1.44 Å and 1 C at 1.49 Å (O–C–C 109°)", "C6": "3 H at 1.09 Å and 1 O at 1.44 Å", "Bi": "1 C at 2.23 Å, 2 O at 2.47 Å and 2 I at 3.06 Å", "O": "2 C at 1.44 Å (111° apart) and 1 Bi at 2.47 Å", "I": "2 H at 2.98 and 3.04 Å (bonded to other atoms) and 1 Bi at 3.06 Å"}, "lowest_mixture_of_other_formulas": [{"formula": "CH4", "space_group": "I-43m", "share_of_atoms": 0.446, "formation_energy_eV_per_atom": -0.258, "structure_is_from": "the Materials Project"}, {"formula": "C", "share_of_atoms": 0.268}, {"formula": "H2O", "space_group": "R-3", "share_of_atoms": 0.161, "formation_energy_eV_per_atom": -1.067, "structure_is_from": "the Materials Project"}, {"formula": "BiI3", "space_group": "R-3", "share_of_atoms": 0.071, "formation_energy_eV_per_atom": -0.513, "structure_is_from": "the Materials Project"}, {"formula": "BiOI", "space_group": "P4/nmm", "share_of_atoms": 0.054, "formation_energy_eV_per_atom": -1.098, "structure_is_from": "the Materials Project"}], "energy_above_that_mixture_meV_per_atom": 194}, "measured": ["Measured at 150 K: a = 15.608 Å, b = 11.945 Å, c = 8.585 Å and β = 117.12° (Organometallics, 2006; COD 4074251). The relaxed volume is 2.7% smaller. In the measured cell, the relaxed fractional coordinates put every atom but H within 0.10 Å of its measured place, and every H within 0.24 Å. A measured place of H is often rough, above all where it was found with X-rays, which hardly see H and put it too near the atom that it is bonded to."], "notes_on_the_results": {"notes": ["DFT reaches this structure both by itself and after a learned potential has taken the relaxation's first steps. No distortion of lower symmetry was looked for, except any that an order of spins or orbitals brings, so the crystal may be unstable against one.", "The strongest bonds, judged by their lengths, form separate H₁₃C₁₀BiO₂I₂ groups, and the shortest contact between those is H–H at 2.29 Å. Between atoms other than H it is O–O at 3.16 Å.", "The formation energy is relative to H₂ molecules, graphite, rhombohedral Bi, O₂ molecules and solid I₂.", "No moments survive from a start with parallel spins.", "The band gap is indirect, from the zone-boundary point k = (0.5, 0.5, −0.5) to a point near k = (0.14, 0.43, 0.3). At their nearest, the two edges' k-points lie 0.27 Å⁻¹ apart. The least direct gap lies at a point near k = (0.31, 0.53, −0.4). Here k is in the reciprocal axes of the conventional cell."]}, "run_times": {"relaxation_and_ground_state": ["The learned potential PET-MAD, first guess at the structure, which DFT may not use (56 atoms): 28 s on 4 vCPUs (AMD EPYC).", "Our DFT code, r²SCAN+rVV10 single point, 3 runs (56 atoms): from 8 s (12 k-points) to 11 s (18 k-points, spin-polarised) on 16 vCPUs, summing to 29 s.", "Our DFT code, r²SCAN+rVV10 relaxation, 4 runs (56 atoms): from 11 s (18 k-points, 2 steps) to 46 s (75 k-points, 2 steps) on 16 vCPUs, summing to 97 s.", "Our DFT code, r²SCAN+rVV10 single point with band energies, 3 runs (56 atoms, 18 k-points): from 16 s (bands at 45 k-points) to 39 s (bands at 48 k-points) on 16 vCPUs, summing to 78 s.", "Our DFT code, r²SCAN+rVV10+SOC single point with band energies, 2 runs (56 atoms, 12 k-points): 20 s (with a search for the band edges over many further k-points) and 22 s (bands at 14 k-points) on 16 vCPUs (AMD EPYC).", "Together these used 67 vCPU-minutes."]}}